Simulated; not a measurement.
{"formula": "KTl(SeH)2", "space_group": "I4/m", "property": "relaxed structure and formation energy", "method": {"name": "r²SCAN", "program": "our DFT code", "known_error": "On compounds other than oxides and halides in our tests, it missed measured formation enthalpies by 0.06 eV per atom and volumes by 1.6% on average. Its competing phases and elements may have used any of our builds. Put on one zero, their energies agreed within 0.13 meV per atom in nine of ten, but about one magnetic run in fifty ended in another state."}, "notes": ["A learned potential took the relaxation's first steps, and DFT finished it. No distortion of lower symmetry was looked for, except any that an order of spins or orbitals brings, so the crystal may be unstable against one.", "The values with spin–orbit coupling rest on a further run, with no atom moved. All the others leave it out. In our tests on six compounds, our DFT code and VASP differed by 0.01 eV per atom on average in the coupling's effect on the formation energy.", "The hull is built from a list of measured and predicted phases of these elements, in the same method. Most of those were relaxed by a learned potential and then loosely by DFT, which in a few left the potential's cell as it was.", "Without spin–orbit coupling, which lowers free atoms of Tl, Pb, Bi and Po, the cohesive energy is too high.", "The formation energy leaves out zero-point energy, which matters with so much hydrogen.", "The formation energy is relative to bcc K, hcp Tl, H₂ molecules and trigonal Se.", "Our list of phases has no other structure of this formula, so none was compared.", "The gap in r²SCAN is typically 20 to 30% too narrow, by our tests.", "With spin–orbit coupling a gap in r²SCAN is usually too narrow, so it needn't be nearer the real one than the gap without."], "structure": {"cell": {"a": 7.904, "c": 8.962}, "sites": [["K", "4d", 0, 0.5, 0.25], ["Tl", "4e", 0, 0, 0.2202], ["H", "8h", 0.2513, 0.3965, 0], ["Se", "8h", 0.209, 0.7432, 0]], "relaxed_in": "r²SCAN", "before_relaxation": {"source": "a calculated one, made by putting other elements into a structure from the Materials Project or the Crystallography Open Database and relaxing it with the learned potential PET-OMat", "space_group": "I4/m", "cell": {"a": 8.074, "c": 9.071}, "sites": [["K", "4d", 0, 0.5, 0.25], ["Tl", "4e", 0, 0, 0.2154], ["H", "8h", 0.2538, 0.3866, 0], ["Se", "8h", 0.2013, 0.7386, 0]]}}, "values": {"formation_energy_eV_per_atom": -0.527, "energy_above_hull_meV_per_atom": 12, "cohesive_energy_eV_per_atom": 2.64, "band_gap_eV": 2.13, "gap_is_direct": true, "least_direct_gap_eV": 2.13, "density_g_per_cm3": 4.79, "volume_Å3_per_atom": 23.33, "magnetic_order": "none", "formation_energy_with_spin_orbit_eV_per_atom": -0.503, "band_gap_with_spin_orbit_eV": 1.88, "least_direct_gap_with_spin_orbit_eV": 1.88, "dimensions_of_bonding": 3, "is_polar": false, "nearest_neighbours_Å": {"H–Se": 1.48, "Tl–Se": 3.28, "K–Se": 3.38}, "neighbours": {"K": "8 Se (4 at 3.38 and 4 at 3.80 Å) and 4 Tl at 3.96 Å [distorted KSe₈ cube]", "Tl": "8 Se (4 at 3.28 and 4 at 3.91 Å), 1 Tl at 3.95 Å and 4 K at 3.96 Å", "H": "1 Se at 1.48 Å, facing 1 Se at 2.76 Å (Se–H···Se 175°)", "Se": "1 H at 1.48 Å, 4 Tl (2 at 3.28 and 2 at 3.91 Å) and 4 K (2 at 3.38 and 2 at 3.80 Å)"}, "lowest_mixture_of_other_formulas": [{"formula": "KSeH", "space_group": "P2_1/m", "share_of_atoms": 0.5, "formation_energy_eV_per_atom": -0.826, "structure_is_by_analogy": true}, {"formula": "TlSe", "space_group": "I4/mcm", "share_of_atoms": 0.333, "formation_energy_eV_per_atom": -0.377, "structure_is_from": "the Materials Project"}, {"formula": "H2", "share_of_atoms": 0.167}], "energy_above_that_mixture_meV_per_atom": 12}, "notes_on_the_results": {"notes": ["Through its 8 Se, Tl shares faces with 2 Tl, edges with 4 Tl, and corners with 8 Tl. That count leaves out K.", "No moments survive from a start with parallel spins.", "The band gap is direct, at the zone-boundary point k = (0, 0, 1). Here k is in the reciprocal axes of the conventional cell."]}, "run_times": {"relaxation_and_ground_state": ["The learned potential PET-MAD, first guess at the structure, which DFT may not use (12 atoms): 11 s on 4 vCPUs (AMD EPYC).", "Our DFT code, r²SCAN single point, 2 runs (12 atoms): 3 s (3×3×3 k-mesh) and 8 s (32 k-points, spin-polarised) on 4 vCPUs (AMD EPYC).", "Our DFT code, r²SCAN relaxation (12 atoms, 32 k-points, 7 steps): 9 s on 4 vCPUs (AMD EPYC).", "Our DFT code, r²SCAN relaxation (12 atoms, 192 k-points, 2 steps): 14 s on 16 vCPUs (Intel Xeon).", "Our DFT code, r²SCAN single point with band energies, 2 runs (12 atoms, 32 k-points): 10 s (bands at 3 k-points) and 30 s (bands at 44 k-points) on 4 vCPUs (Intel Xeon).", "Our DFT code, r²SCAN+SOC single point with band energies, 2 runs (12 atoms, 3×3×3 k-mesh): 5 s (bands at 8 k-points) and 5 s (with a search for the band edges over many further k-points) on 16 vCPUs (AMD EPYC).", "Together these used 11 vCPU-minutes."]}}